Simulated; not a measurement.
{"formula": "Cu6NbWTe8", "space_group": "P-4m2", "property": "electric field gradients and quadrupole couplings", "method": {"name": "r²SCAN+rVV10", "program": "dft", "known_error": "In our tests on 74 crystals, none a known magnet or with a U, 83 quadrupole couplings lay typically 10% from the measured ones, but small ones can be far off, and in four salts with nearly degenerate d orbitals Fe's Mössbauer splittings were mostly 1.6 to 3 times too large."}, "notes": ["The gradients are for atoms at rest. Vzz is the tensor's principal value of largest size. A coupling is the size of eQVzz/h, for the isotope's tabulated quadrupole moment Q (Stone, IAEA, INDC(NDS)-0833, 2021). A site's number counts its element's sites in the structure's order.", "Spin–orbit coupling is left out, which can move the gradients at and beside W and Te. In our tests it moved some heavy elements' by next to nothing, and Bi's in Bi₂Se₃ by over half.", "We haven't compared a gradient at W with measurement, so the known error doesn't cover it.", "The gradients are those of the magnetic state, whose order, uneven filling of the orbitals or slight distortion can give a site a gradient or an asymmetry that the structure's symmetry forbids. Where it makes a site's atoms differ, the largest is given. An NQR line leaves out the hyperfine field of that order, which would split it.", "The remaining notes are on the crystal's structure and ground state.", "The magnetic orders were compared without spin–orbit coupling, which is strong on W, and can change which is lowest.", "r²SCAN+rVV10 can give a metal moments that are too large, or that the real one lacks, and can choose the wrong order."], "caution": "Some of these results are doubtful; see the notes after them.", "structure": {"cell": {"a": 8.283, "c": 5.912}, "sites": [["Cu", "1a", 0, 0, 0], ["Cu", "1b", 0.5, 0.5, 0], ["Cu", "4i", 0.2492, 0.2492, 0.5], ["Nb", "1c", 0.5, 0.5, 0.5], ["W", "1d", 0, 0, 0.5], ["Te", "4j", 0.2572, 0, 0.2419], ["Te", "4k", 0.2384, 0.5, 0.2391]], "relaxed_in": "r²SCAN+rVV10", "starting_structure": "a guess, made by putting other elements into another crystal's structure, and relaxing or resizing it with learned potentials"}, "values": {"sites": {"Cu1": {"Vzz_1e21_V_per_m2": -2.59, "asymmetry": 0.0, "Vzz_axis": "along c", "isotope": "63Cu", "quadrupole_coupling_size_MHz": 13.8, "highest_NQR_line_MHz": 6.9}, "Cu2": {"Vzz_1e21_V_per_m2": -2.08, "asymmetry": 0.0, "Vzz_axis": "along c", "isotope": "63Cu", "quadrupole_coupling_size_MHz": 11.1, "highest_NQR_line_MHz": 5.54}, "Cu3": {"Vzz_1e21_V_per_m2": -2.0, "asymmetry": 0.54, "Vzz_axis": "at right angles to c", "isotope": "63Cu", "quadrupole_coupling_size_MHz": 10.6, "highest_NQR_line_MHz": 5.56}, "Nb": {"Vzz_1e21_V_per_m2": -0.27, "asymmetry": 0.0, "isotope": "93Nb", "quadrupole_coupling_size_MHz": 2.08, "highest_NQR_line_MHz": 0.346}, "W": {"Vzz_1e21_V_per_m2": -3.05, "asymmetry": 0.0}, "Te1": {"Vzz_1e21_V_per_m2": -3.09, "asymmetry": 0.94}, "Te2": {"Vzz_1e21_V_per_m2": -11.6, "asymmetry": 0.04}}}, "ground_state": {"method": "r²SCAN+rVV10", "program": "dft", "energy_above_hull_meV_per_atom": 40, "magnetic_order": "ferromagnetic", "kind_of_order_is_decided_in_this_method": false}, "notes_on_the_results": {"notes": ["By Löwdin's projections, Cu1's d orbitals hold 9.77 electrons, and dxy + dx²−y² − (dxz + dyz)/2 − dz² is +0.01, with z along the axis of Vzz; Cu2's d orbitals hold 9.77 electrons, and dxy + dx²−y² − (dxz + dyz)/2 − dz² is +0.02, with z along the axis of Vzz; Cu3's d orbitals hold 9.76 electrons, and dxy + dx²−y² − (dxz + dyz)/2 − dz² is +0.02, with z along the axis of Vzz. These counts move charge from anions to cations, so they compare only between sites with like neighbours, and to about 0.03 electron. A positive imbalance makes Vzz more positive, but uneven p orbitals, which aren't counted, often outweigh it.", "At Nb, W, Te1 and Te2, a coarser mesh of k-points may change the gradient by up to a quarter, or by 0.04 × 10²¹ V/m² where it is small.", "Where the asymmetry is near 1, Vzz's sign and axis say little.", "The remaining notes are on the crystal's structure and ground state.", "The magnetic order is undecided, since the lowest states are too close to rank with confidence.", "The ground state's Fermi level lies about 0.4 eV above a gap of about 0.7 eV, with 1 electron between them for every 16 atoms."]}, "run_times": {"this_property": ["r²SCAN+rVV10 single point with electric field gradients, 2 runs (16 atoms, spin-polarised): 67 s (250 k-points) and 3.6 min (448 k-points) on 16 vCPUs.", "r²SCAN+rVV10 single point (16 atoms, 512 k-points, spin-polarised): 4.0 min on 16 vCPUs (AMD EPYC).", "Together these used 2.3 vCPU-hours."]}}